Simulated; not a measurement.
{"formula": "NiNb4C2S4", "space_group": "P2/m", "property": "orbital make-up of the electronic states", "method": {"name": "r²SCAN, with Löwdin's projections of the states", "program": "our DFT code", "known_error": "In our tests on 61 crystals, our DFT code and VASP agreed within 0.05 eV on a centre and 1 point on a share nine times in ten, but another choice of orbitals often changes a share by 10 to 60% of itself, and typically moves a centre by 0.1 eV, or by 0.3 for an early metal's d and 0.7 for a metal's p."}, "notes": ["Our DFT code projects the states on free atoms' orbitals, made orthogonal by Löwdin's method, and our own script averages over energy, so counts and shares are approximate.", "A shell's centre is the mean energy of the middle 80% of its filled states, over all its element's atoms, and its marks are the means around their 10% and 90% points. Its count includes its share of the bonds, so a formally empty shell has one too.", "Energies are from the Fermi level, and states are counted down to −12 eV, or −17 for Nb 4d, C 2p and S 3p. A shell may have gaps between its marks, so its centre is a mean and needn't be a level. Weight in a distant band can pull a mark far out, and the centre too.", "Densities of states are of both spins, and are converged to about 5%, except beside narrow peaks and in dips. Those at the Fermi level are averaged over about 0.1 eV, so beside a steep edge they take in its tail.", "The rest of the states lies in shells that aren't named, such as most elements' outer s, or in no orbital, as between the atoms. Most metals' empty p shells aren't projected on, so their neighbours' counts and shares take in part of that weight.", "The remaining notes are on the crystal's structure and ground state.", "r²SCAN can give a metal moments that are too large, or that the real one lacks, and can choose the wrong order."], "structure": {"cell": {"a": 5.755, "b": 3.333, "c": 8.654, "beta": 102.84}, "sites": [["Ni", "1a", 0, 0, 0], ["Nb", "2m", 0.1121, 0, 0.3659], ["Nb", "2n", 0.3704, 0.5, 0.6352], ["C", "1f", 0, 0.5, 0.5], ["C", "1g", 0.5, 0, 0.5], ["S", "2m", 0.2791, 0, 0.832], ["S", "2n", 0.2236, 0.5, 0.1677]], "relaxed_in": "r²SCAN", "starting_structure": "a calculated one from the Materials Project"}, "values": {"filled_shells": {"Ni 3d": {"electrons_per_atom": 8.6, "centre_eV": -2.89, "lower_mark_eV": -5.2, "upper_mark_eV": -1.4}, "Nb 4d": {"electrons_per_atom": 4.0, "centre_eV": null, "lower_mark_eV": null, "upper_mark_eV": -1.0}, "C 2p": {"electrons_per_atom": 3.2, "centre_eV": -4.69, "lower_mark_eV": -6.3, "upper_mark_eV": -2.6}, "S 3p": {"electrons_per_atom": 4.5, "centre_eV": -4.37, "lower_mark_eV": -6.6, "upper_mark_eV": -1.8}}, "states_at_the_fermi_level_per_eV_per_atom": 0.29, "mean_states_per_eV_per_atom_in_ranges_from_the_fermi_level": {"−1.5 to 0 eV": 0.31, "−0.3 to 0 eV": 0.24, "0 to 0.3 eV": 0.38, "0 to 1.5 eV": 0.4}, "shares_at_the_fermi_level_percent": {"Nb 4d": 57, "Ni 3d": 18, "S 3p": 16, "C 2p": 4, "the rest": 4}, "states_at_the_fermi_level_per_eV_per_atom_of_its_element": {"Ni 3d": 0.58, "Nb 4d": 0.46, "C 2p": 0.07, "S 3p": 0.13}}, "ground_state": {"method": "r²SCAN", "program": "our DFT code", "energy_above_hull_meV_per_atom": 25, "magnetic_order": "antiferromagnetic"}, "notes_on_the_results": {"notes": ["Part of Nb 4d lies far down, among the s bands, which pull its lower mark down to −9.8 eV, and can pull its centre too, which comes out at −4.14 eV, so neither is given as a value.", "Within 1.5 eV of the Fermi level the density of states, per eV and atom and averaged over about 0.1 eV, is highest (0.72) at the upper end of that range. Within 1.5 eV of the Fermi level it is lowest (0.22) at −0.20 eV."]}, "run_times": {"this_property": ["Our DFT code, r²SCAN single point with density of states (22 atoms, 198 k-points, 960-point k-mesh for the density of states, spin-polarised): 3.5 min on 16 vCPUs (AMD EPYC)."]}}